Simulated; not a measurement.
{"formula": "CaMgSb2", "space_group": "Pnma", "property": "Mössbauer parameters", "of": {"nucleus": "121Sb"}, "method": {"name": "r²SCAN+rVV10", "program": "dft", "known_error": "In our tests its isomer shifts missed 16 measured ones by 0.5 mm/s on average, and its quadrupole couplings missed 83 measured ones of various elements, three of them Sb's, by 10% in the median."}, "notes": ["The parameters are for atoms at rest. Velocities are for the γ ray of 37.13 keV. The coupling is eQVzz, for the ground level's tabulated quadrupole moment Q of −543 mb (Stone, IAEA, INDC(NDS)-0833, 2021). A site's number counts its element's sites in the structure's order.", "The isomer shift is against InSb, from the density at the nucleus by a straight line that is fitted to the measured shifts of 16 sites. In our tests that line put InSb itself at +0.47 mm/s, and not at zero. How well it ranks similar crystals hasn't been tested.", "Spin–orbit coupling is left out, which can move the gradients at and beside Sb. In our tests it moved some heavy elements' by next to nothing, and Bi's in Bi₂Se₃ by over half."], "caution": "The crystal's structure or ground state is in some doubt; see the notes after the results.", "structure": {"cell": {"a": 22.637, "b": 4.392, "c": 4.436}, "sites": [["Ca", "4c", 0.1088, 0.25, 0.2273], ["Mg", "4c", 0.2503, 0.25, 0.7292], ["Sb", "4c", 0.0017, 0.25, 0.7174], ["Sb", "4c", 0.331, 0.25, 0.2291]], "relaxed_in": "r²SCAN+rVV10", "starting_structure": "a calculated one from the Alexandria database"}, "values": {"sites": {"Sb1": {"isomer_shift_mm_per_s": -1.05, "quadrupole_coupling_mm_per_s": 21.16, "Vzz_1e21_V_per_m2": -48.3, "asymmetry": 0.17, "Vzz_axis": "along a"}, "Sb2": {"isomer_shift_mm_per_s": 0.85, "quadrupole_coupling_mm_per_s": -2.15, "Vzz_1e21_V_per_m2": 4.91, "asymmetry": 0.35, "Vzz_axis": "along a"}}, "mean_isomer_shift_mm_per_s": -0.1}, "ground_state": {"method": "r²SCAN+rVV10", "program": "dft", "energy_above_hull_meV_per_atom": 43, "magnetic_order": "none"}, "notes_on_the_results": {"notes": ["By Löwdin's projections, Sb1's valence shell holds 1.69 s and 3.54 p electrons, of which the p orbital along the axis of Vzz holds 1.55 electrons, and the two across it 0.99 each on average; Sb2's valence shell holds 1.72 s and 4.59 p electrons, of which the p orbital along the axis of Vzz holds 1.51 electrons, and the two across it 1.54 each on average. These counts move charge from anions to cations, so they compare only between sites with like neighbours, and to about 0.03 electron. In our tests such counts followed large changes of a gradient, but not always those of about 10%. In a few test crystals an s electron was worth about −19 mm/s of shift, and a p electron +1.", "The remaining notes are on the crystal's structure and ground state.", "The ground state's bands, in r²SCAN+rVV10, touch or overlap only slightly, and that functional can close a real gap."]}, "run_times": {"this_property": ["r²SCAN+rVV10 single point with electric field gradients (16 atoms, 98 k-points): 23 s on 16 vCPUs (Intel Xeon).", "r²SCAN+rVV10 single point (16 atoms, 98 k-points): 38 s on 16 vCPUs (Intel Xeon).", "Together these used 16 vCPU-minutes."]}}